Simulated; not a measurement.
{"formula": "Mg3MoN4", "space_group": "Pmn2_1", "property": "point defect", "of": {"defect": "interstitial N"}, "method": {"name": "DD-RSH-CAM supercell at one k-point, with the atoms held where r²SCAN left them after a search in PBEsol, and corrected for its size", "program": "VASP 6.6.1, with our DFT code for the band gap and the permittivities, and pydefect 0.10.1 for the correction", "known_error": "This sort of defect wasn't checked systematically, but donors' levels deeper than 0.1 eV were 0.4 eV from measured ones on average, and anion vacancies' 0.2 eV."}, "notes": ["Charges from +3 to −3 were calculated, in a supercell of 64 atoms whose images lie 10.3 Å apart. There, at one mean-value k-point, away from Γ, VASP relaxed 24 defect structures with PBEsol, and then, with r²SCAN, the best at each charge that the defect held. A relaxation stops, often at its first step in the second functional, once it is predicted to gain under 4 meV more in the first or 8 meV in the second, and that gain is counted. One that runs out of steps may have up to 50 meV left. The size correction (after Kumagai and Oba) uses a static permittivity of 8.6 to 10.8 by axis.", "Each charge's spin was chosen at a k-point that splits degenerate levels, and in PBEsol unless another came close there, so a higher one may be the true one. Only its likeliest places were calculated, so a lower one may have been missed. Only the nearest neighbours are listed, so longer bonds may be left out.", "The remaining notes are on the crystal's structure and ground state.", "The gap in r²SCAN is typically 20 to 30% too narrow, by our tests."], "caution": "Some of these results are doubtful; see the notes after them.", "values": {"host_band_gap_eV": 5.11, "stable_charges": [3, 2, 1, 0, -1, -3], "further_charges_may_be_stable": true, "transition_levels": [{"charges": "+3/+2", "above_valence_band_eV": 0.43, "below_conduction_band_eV": 4.68}, {"charges": "+2/+1", "above_valence_band_eV": 1.02, "below_conduction_band_eV": 4.09}, {"charges": "+1/0", "above_valence_band_eV": 1.92, "below_conduction_band_eV": 3.19}, {"charges": "0/-1", "above_valence_band_eV": 3.59, "below_conduction_band_eV": 1.52}, {"charges": "-1/-3", "above_valence_band_eV": 4.89, "below_conduction_band_eV": 0.22}]}, "structure": {"cell": {"a": 6.726, "b": 5.816, "c": 5.229}, "sites": [["Mg", "2a", 0, 0.1612, 0], ["Mg", "4b", 0.2476, 0.3309, 0.4993], ["Mo", "2a", 0, 0.8293, 0.4906], ["N", "2a", 0, 0.1351, 0.5969], ["N", "2a", 0, 0.8266, 0.1381], ["N", "4b", 0.2305, 0.6774, 0.5976]], "relaxed_in": "r²SCAN", "starting_structure": "a calculated one from the Materials Project"}, "ground_state": {"method": "r²SCAN", "program": "our DFT code", "energy_above_hull_meV_per_atom": 0, "magnetic_order": "none"}, "notes_on_the_results": {"notes": ["VASP then ran DD-RSH-CAM on eight of the defect's structures and on the perfect cell, with the atoms held. Those are the states that were stable in r²SCAN or might become so, and the hybrid hasn't tested any other charge. The valence-band top is the perfect cell's highest level, moved by r²SCAN's step from its k-point to the true top, and the gap of 5.1 eV is DD-RSH-CAM's by our DFT code. DD-RSH-CAM's share of exact exchange falls from 100% at short range to 20% at long range, which is the inverse of the crystal's electronic permittivity, and is half way between at 0.4 Å. Where a band edge is made of d levels whose shell isn't full, DD-RSH-CAM's gap can be far too wide: by 1 to 3 eV in the monoxides from MnO to NiO (Liu et al., 2020, J. Phys.: Condens. Matter 32, 015502). In our tests it is 0.7 eV too wide in TiO₂, whose shell is empty, and in LiCoO₂, whose cobalt has no moment, it is 6.5 eV where HSE06 gives 4.2.", "As the Fermi level rises through the gap, the defect's charge goes from +3 to +2, then +1, then 0, then −1, then −3. (+3/+2) lies 0.43 eV above the valence-band top and 4.68 eV below the conduction-band bottom. (+2/+1) lies 1.02 eV above the valence-band top and 4.09 eV below the conduction-band bottom. (+1/0) lies 1.92 eV above the valence-band top and 3.19 eV below the conduction-band bottom. (0/−1) lies 3.59 eV above the valence-band top and 1.52 eV below the conduction-band bottom. (−1/−3) lies 4.89 eV above the valence-band top and 0.22 eV below the conduction-band bottom. It takes more than one electron at once (negative U), and there the charge −2 lies 0.58 eV higher.", "Counting from the valence-band top, the study from r²SCAN's energies, in HSE06's gap of 4.3 eV, has (+3/+2) at 0.25 eV; (+2/+1) at 0.64 eV; (+1/0) at 1.45 eV; (0/−1) at 2.92 eV; (−1/−3) at 4.22 eV. That puts (+3/+2) 4.00 eV, (+2/+1) 3.61 eV, (+1/0) 2.80 eV, (0/−1) 1.33 eV and (−1/−3) 0.03 eV below HSE06's conduction-band bottom.", "At a charge of −3, it has 5 Mg at 2.08 to 2.18 Å, 1 Mo at 2.12 Å and 3 N at 2.45 to 2.50 Å. At a charge of −1, it has 1 N at 1.49 Å. At a charge of 0, with one unpaired electron and 78% of the atoms' spin on two N, it has 1 N at 1.38 Å, and one N atom has moved 0.8 Å away from it. At a charge of +1, it has 1 N at 1.25 Å, and one N atom has moved 0.7 Å away from it. At a charge of +2, with one unpaired electron and 73% of the atoms' spin on two N, it has 1 N at 1.20 Å.", "At a charge of +3, DD-RSH-CAM leaves a force of 4.1 eV/Å, net of any in the perfect cell, on an atom, so that state might gain up to some tenths of an eV by relaxing.", "That near the conduction-band bottom, and at so high a charge, (−1/−3) may not lie in the gap at all, given the error of the correction for the cell's size. The search stops at a charge of +3, though the defect has more electrons to lose. So a level may be missing where the Fermi level is low.", "In the study in r²SCAN, the last electron at a charge of −3 is bound hardly more deeply, if at all, than one that traps itself in the perfect crystal, which gains 0.30 eV with its self-interaction avoided. So it may belong or pass to the host, and that charge may not be stable.", "The remaining notes are on the crystal's structure and ground state.", "Learned potentials relaxed some other structures of this formula and put them higher, and DFT didn't calculate them, so one may still be lower."]}, "run_times": {"this_property": ["Our DFT code, r²SCAN DFPT permittivity and Born charges with their ground state (16 atoms, 48 k-points, further k-points of its own for the field's response): 12 s on 16 vCPUs (AMD EPYC).", "Our DFT code, RPA@r²SCAN dielectric matrix at one q-point with its ground state (16 atoms, 2 k-points, 853 empty bands, 150 eV screening cutoff): 29 s on 16 vCPUs (AMD EPYC).", "Our DFT code, DD-RSH-CAM single point (16 atoms, 36 k-points): 25 s on 16 vCPUs (AMD EPYC).", "Our DFT code, DD-RSH-CAM's screened stand-in single point with band energies (16 atoms, 36 k-points, bands at 6 k-points): 83 s on 16 vCPUs (AMD EPYC).", "Our DFT code, r²SCAN single point (16 atoms, 48 k-points): 7 s on 4 vCPUs (AMD EPYC 9R45).", "Our DFT code, HSE06 single point with band energies (16 atoms, 36 k-points, bands at 6 k-points): 66 s on 16 vCPUs (AMD EPYC).", "Our DFT code, r²SCAN single point with band energies (16 atoms, 108 k-points, bands at 4 k-points): 15 s on 4 vCPUs (AMD EPYC).", "Our DFT code, r²SCAN DFPT Γ-point phonons, permittivity and Born charges with their ground state (16 atoms, 48 k-points, further k-points of its own for the field's response): 91 s on 4 vCPUs (Intel Xeon 6975P-C).", "pydefect, finite-size charge corrections, 43 runs: 2 to 3 s each on 4 vCPUs (AMD EPYC), summing to 88 s.", "Its runs, timed or not, include those on the perfect crystal, and the semilocal search for the defect's structures."]}}